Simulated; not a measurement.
{"formula": "BaSe", "space_group": "Fm-3m", "property": "point defect", "of": {"defect": "Ba vacancy"}, "method": {"name": "r²SCAN+rVV10 supercell at one k-point, searched from several starting structures in PBEsol, corrected for its size, and set against HSE06's band edges", "program": "VASP 6.6.1, with our DFT code for the band edges and the permittivity, and pydefect 0.10.1 for the correction", "known_error": "This sort of defect wasn't checked systematically, but donors' levels deeper than 0.1 eV were 0.4 eV from measured ones on average, and anion vacancies' 0.6 eV, and localised holes were up to 0.8 eV too deep; formation energies were 0.5 eV off for Schottky and Frenkel pairs, nearly all in halides, and a like calculation of neutral oxygen vacancies was 0.8 eV off."}, "notes": ["Charges from +4 to −2 were calculated, in a supercell of 54 atoms whose images lie 14.0 Å apart. There, at one mean-value k-point, away from Γ, VASP relaxed 34 defect structures with PBEsol, and then, with r²SCAN+rVV10, the best at each charge that the defect held. A relaxation stops, often at its first step in the second functional, once it is predicted to gain under 4 meV more in the first or 8 meV in the second, and that gain is counted. One that runs out of steps may have up to 50 meV left. The size correction (after Kumagai and Oba) uses a static permittivity of 11.9.", "At a charge of 0 or above, the vacancy's holes can bond the anions around it in many ways. So further starting structures brought those anions together, or moved one towards the empty site. The most promising new structures, if any, were also relaxed in r²SCAN+rVV10, and count where it finds them clearly lower. A still lower one isn't ruled out.", "The remaining notes are on the crystal's structure and ground state.", "The gap in r²SCAN+rVV10 is typically 20 to 30% too narrow, by our tests."], "caution": "Some of these results are doubtful; see the notes after them.", "values": {"host_band_gap_eV": 2.81, "stable_charges": null, "transition_levels": [{"charges": "0/-1", "above_valence_band_eV": null, "below_conduction_band_eV": null}, {"charges": "-1/-2", "above_valence_band_eV": 0.92, "below_conduction_band_eV": 1.88, "kind": "hole localised at the defect"}], "formation_energy_with_fermi_level_at_valence_band_top_eV": {"+2": 1.87, "0": null, "-1": 3.39, "-2": 4.32}, "formation_energy_with_fermi_level_in_mid_gap_eV": 1.51, "growth_for_these_energies": {"favours_the_defect": "most", "chemical_potentials_from_elements_at_0_K_eV": {"Ba": -4.65}, "in_equilibrium_with": ["solid BaSe₃ from the Materials Project"]}, "opposite_growth": {"chemical_potentials_from_elements_at_0_K_eV": {"Ba": 0.0}, "in_equilibrium_with": ["elemental Ba"], "adds_to_formation_energy_eV": 4.65}, "unpaired_electrons": {"-1": 1, "-2": 0}, "capture_of_a_carrier": {"charge_before": -1, "captures": "electron", "zero_phonon_line_eV": 1.88, "relaxation_energy_eV": 0.35, "mean_phonon_energy_meV": 15, "huang_rhys_factor": 23.1, "classical_barrier_to_nonradiative_capture_eV": 1.67, "emission_peak_if_radiative_eV": 1.53, "emission_width_at_300_K_eV": 0.32}}, "structure": {"cell": {"a": 6.609}, "sites": [["Ba", "4a", 0, 0, 0], ["Se", "4b", 0.5, 0.5, 0.5]], "relaxed_in": "r²SCAN+rVV10", "starting_structure": "a measured one from the Crystallography Open Database"}, "ground_state": {"method": "r²SCAN+rVV10", "program": "our DFT code", "energy_above_hull_meV_per_atom": 0, "magnetic_order": "none"}, "notes_on_the_results": {"notes": ["Aligned by the mean electrostatic potential, HSE06's valence-band top lies 0.32 eV below r²SCAN+rVV10's, and its conduction-band bottom 0.26 eV above r²SCAN+rVV10's, whose gap is 2.23 eV with the supercell's settings. Unless it is said below, a deep level stays put while those edges move, so its depth changes by that edge's shift.", "The level (0/−1) isn't given: a further hole may well be held like the one before it, but this method can't show how deeply. At the level (−1/−2) the hole is localised on a single Se (one with 5 Ba neighbours). Its energy is taken from the orbital that it empties, in the distorted cell with that orbital filled, since r²SCAN would spread it out, and moves with the valence-band top from r²SCAN to HSE06.", "At a charge of −2, its 6 nearest Se (at first 3.30 Å away) move about 0.1 Å outwards. At a charge of +2, one Se atom nearby moves 2.9 Å, into the empty site, and then has 2 Se at 2.42 Å. At a charge of −1 the defect has the localised hole. 60% of its orbital is on one Se, with 14% in all on two more Se, up to 6.5 Å away. The first Se's 5 bonds to Ba, of 3.18 to 3.25 Å, lengthen by 0.09 Å.", "At a charge of +4 it or the atoms near it can rearrange, but the best such structure that was found misses being stable by 0.16 eV where it comes nearest: one Se atom nearby moves 3.8 Å, into the empty site, and then has 3 Se at 2.39 to 2.53 Å.", "At a charge of −1 the defect can capture an electron from the conduction-band bottom, which frees 1.88 eV. The atoms then move, by 2.7 amu^½ Å in mass-weighted distance, and give 0.35 eV to phonons, so the emission peaks at 1.53 eV. Of that relaxation, 0.19 eV is the correction for the cell's size, mostly for the ions' polarisation beyond it. The motion and its forces are only those within the cell. By the forces that set off that motion, the phonons' mean energy is 15 meV, and so the Huang–Rhys factor is 23. That makes the band 0.17 eV wide at half its height in the cold, and 0.32 eV at 300 K. The two states' parabolas cross 1.7 eV up, which is the classical barrier to capture without light. Any error in HSE06's gap passes into these energies. Stiff modes rule the phonons' mean energy, so the Huang–Rhys factor is a lower bound. In our tests in GaN, this method's emission peaks were 0.15 to 0.9 eV too low.", "These further numbers aren't settled. By r²SCAN+rVV10's own states, at +4, +3, +2, +1, 0, −1 and −2, without the trapped one, the metastable (0/−1) lies 0.32 eV above the valence-band top, and (+2/−2) lies 0.61 eV above the valence-band top. A carrier in a wide orbital is counted from its band edge there, and moves with it from r²SCAN to HSE06. The energy of so spread a hole depends on the cell. At its one k-point, the perfect crystal's highest filled level lies 0.10 eV below the valence-band top.", "Whether a charge more positive than 0 is stable isn't known, since that turns on an energy that this method can't give.", "These numbers aren't settled, and are only for information. The charges that came out stable are +2, −1 and −2. With the Fermi level at the valence-band top, the formation energy came out at 2.04 eV at a charge of +4, 1.94 eV at +3, 2.58 eV at +1 and 3.30 eV or less at 0. A bound isn't a run's energy, but that of the next charge with a weakly bound carrier added. Counted from the valence-band top, the runs put the level (+2/−1) at 0.51 eV.", "With the Fermi level less than 0.65 eV below the conduction-band bottom its energy is below zero, so it would form until it had pushed the Fermi level back.", "Only the nearest neighbours are listed, so longer bonds may be left out. HSE06 often makes so wide a gap too narrow, by a few tenths of an eV or, in the widest, by over 2 eV, so levels may lie further from one edge or both than is given, and one just inside the true gap may be missed. The edges' error also passes into the formation energies of charged states, and of those with a shallow or localised carrier."]}, "run_times": {"this_property": ["Our DFT code, r²SCAN single point, 2 runs (2 atoms): 5 s (5×5×5 k-mesh) and 5 s (8×8×8 k-mesh) on 4 vCPUs (AMD EPYC).", "Our DFT code, r²SCAN single point with band energies, 4 runs (2 atoms): from 4 s (5×5×5 k-mesh, bands at 11 k-points) to 6 s (5×5×5 k-mesh, bands at 47 k-points) on 4 vCPUs (AMD EPYC), summing to 20 s.", "Our DFT code, HSE06 single point with band energies (2 atoms, 5×5×5 k-mesh, bands at 2 k-points): 10 s on 16 vCPUs (AMD EPYC).", "Our DFT code, r²SCAN DFPT Γ-point phonons, permittivity and Born charges with their ground state (2 atoms, 6×6×6 k-mesh, further k-points of its own for the field's response): 13 s on 4 vCPUs (AMD EPYC).", "pydefect, finite-size charge corrections, 40 runs: 2 to 4 s each on 4 vCPUs, summing to 1.8 min.", "Its runs, timed or not, include those on the perfect crystal, and any on an element, but not those behind its hull of competing phases."]}}